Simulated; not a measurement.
{"formula": "Al3AsTe3", "space_group": "Cm", "property": "electronic permittivity and Born charges", "method": {"name": "HSE06 perturbation theory, with the ions held, on the structure from r²SCAN+rVV10", "program": "dft", "known_error": "In our tests of HSE06 on 19 crystals without moments, the electronic permittivity was typically 2% from the measured one, and at worst 35% too low."}, "notes": ["The indices and the reflectance, at normal incidence, hold well below the gap and above the vibrations, and the polarisability is by Clausius and Mossotti's relation. A single permittivity is a mean over directions, and the single index and the reflectance follow from the mean electronic permittivity. The principal indices are listed lowest first, and the birefringence is their spread.", "Tensors have x along a and y in the plane of a and b, and a Born tensor is that of the atom at its site's listed position, with a row for each direction of the field. An element's sites are numbered in the structure's order.", "The structure's stability wasn't tested in HSE06.", "The values leave out spin–orbit coupling.", "The remaining notes are on the crystal's structure and ground state.", "Without spin–orbit coupling, a narrow gap in r²SCAN+rVV10 of a compound of Sb, Te, Hg or Tl can be too wide as well as too narrow."], "caution": "Some of these results are doubtful; see the notes after them.", "values": {"electronic_permittivity": 7.66, "refractive_index": 2.77, "principal_refractive_indices": [2.745, 2.769, 2.789], "birefringence": 0.044, "reflectance_below_the_gap": 0.22, "electronic_polarisability_Å3_per_formula_unit": 33.0, "electronic_permittivity_tensor": [[7.77, 0, -0.03], [0, 7.54, 0], [-0.03, 0, 7.68]], "born_charges_e": [{"site": "Al1", "mean": 2.35, "tensor": [[2.22, 0, 0.35], [0, 2.41, 0], [-0.32, 0, 2.41]]}, {"site": "Al2", "mean": 2.37, "tensor": [[2.62, 0, -0.18], [0, 2.4, 0], [-0.14, 0, 2.08]]}, {"site": "Al3", "mean": 2.28, "tensor": [[2.13, 0, -0.39], [0, 2.35, 0], [0.33, 0, 2.34]]}, {"site": "As", "mean": -2.14, "tensor": [[-2.11, 0, 0.01], [0, -2.3, 0], [0.09, 0, -2.0]]}, {"site": "Te1", "mean": -1.59, "tensor": [[-2.43, 0, 0.22], [0, -0.72, 0], [0.38, 0, -1.62]]}, {"site": "Te2", "mean": -1.59, "tensor": [[-1.79, 0, -0.42], [0, -2.11, 0], [-0.64, 0, -0.88]]}, {"site": "Te3", "mean": -1.67, "tensor": [[-0.65, 0, 0.41], [0, -2.03, 0], [0.3, 0, -2.32]]}]}, "structure": {"cell": {"a": 13.712, "b": 4.106, "c": 7.215, "beta": 99.01}, "sites": [["Al", "2a", 0, 0, 0], ["Al", "2a", 0.2459, 0, 0.7811], ["Al", "2a", 0.4973, 0, 0.5325], ["As", "2a", 0.4299, 0, 0.8302], ["Te", "2a", 0.1869, 0, 0.0964], ["Te", "2a", 0.6904, 0, 0.554], ["Te", "2a", 0.9228, 0, 0.3243]], "relaxed_in": "r²SCAN+rVV10", "starting_structure": "a guess, made by putting other elements into a known structure and scaling its cell"}, "ground_state": {"method": "r²SCAN+rVV10", "program": "dft", "energy_above_hull_meV_per_atom": 23, "magnetic_order": "none"}, "notes_on_the_results": {"notes": ["Those differ slightly, which adds to the error of any difference between the runs, and can by itself fail a check.", "The field's first k-mesh was too coarse, so HSE06's response is from a finer one.", "Where the gap without exact exchange is narrow or closed, as it is here, HSE06's electronic permittivity can be far off.", "The remaining notes are on the crystal's structure and ground state.", "Another structure of this formula, one built by analogy in space group Pmn2_1, lies 7 meV per atom below the crystal."]}, "run_times": {"this_property": ["HSE06 single point (7 atoms, 48 k-points): 33 s on 16 vCPUs (Intel Xeon).", "HSE06 DFPT permittivity and Born charges with their ground state (7 atoms, 48 k-points): 16 min on 16 vCPUs (Intel Xeon).", "r²SCAN DFPT permittivity and Born charges with their ground state (7 atoms, 48 k-points): 66 s on 16 vCPUs (Intel Xeon).", "r²SCAN DFPT permittivity and Born charges with their ground state (7 atoms, 128 k-points, 784-point k-mesh for the density and further k-points of its own for the field's response): 88 s on 16 vCPUs (AMD EPYC).", "HSE06 DFPT permittivity and Born charges with their ground state (7 atoms, 225 k-points, further k-points of its own for the field's response): 2.5 min on 32 vCPUs (Intel Xeon).", "Together these used 6.5 vCPU-hours."]}}